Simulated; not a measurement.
{"formula": "Pd25Ge9", "space_group": "P-3", "property": "lattice thermal conductivity", "of": {"temperature_K": 300}, "method": {"name": "the phonons' Boltzmann equation with three-phonon, four-phonon and isotope scattering but none by electrons, and wave-like tunnelling between branches, on forces from r²SCAN", "program": "The DFT code, phono3py 4.13 and FourPhonon 1.3, with our own scripts for the force constants", "known_error": "In our test on six metals, against the lattice's part in published calculations that have the electrons' scattering, three came within 15% and three were about 2 to 4 times too high, and four carbides and nitrides that we checked for their high values were 4 to 9 times too high."}, "notes": ["The conductivity is a mean over directions, for the perfect lattice as it is at 0 K, whether or not that survives to this temperature.", "The force constants were fitted to the forces in 48 randomly displaced supercells, without the long-range forces of Born charges, which need a gap.", "In r²SCAN the crystal has no gap, or one of under 0.1 eV. Heat that electrons carry, which is most of a good metal's, is left out, and so is their scattering of phonons. In our test, InAs, InSb and black phosphorus, whose calculated gaps are under 0.1 eV, came within 13% of their measured conductivities. Cu, TiC and θ-TaN came within 15% of the lattice's part in published calculations that have that scattering, but W was 4 times as high. Al was about 2 to 3.5 times as high as published even without it. TiN, HfN, TaC and NbC, which were checked for their high values, were 4 to 9 times as high as published lattice parts.", "The strongest bonds set the cubic forces' share, which says little of a loosely held atom.", "The carriers' medians are weighted by the heat that each mode carries, and that of the free path needn't be the product of the other two. These medians follow whichever modes still carry the heat, so more scattering can raise them.", "Branches are counted from the lowest at each wavevector.", "The phonons' mesh has 125 wavevectors, and a listed mode's share of the heat is that of all its equivalent wavevectors together. The modes nearest Γ also stand for the longer waves that the mesh misses, so their shares, and those of the lowest frequencies, depend on the mesh.", "Tunnelling between branches is in the conductivity, and is left out of the shares of the heat and of the medians.", "An element's sites are numbered in the order in which the structure lists them.", "The heat capacity and the diffusivity too are the vibrations' alone.", "The supercells' electrons are smeared by 0.2 eV, which weakens any anomaly that comes from the Fermi surface.", "Wavevectors q are in the reciprocal axes of the conventional cell."], "caution": "Some of these results are doubtful; see the notes after them.", "values": {"conductivity_W_per_m_K": 0.78, "conductivity_by_axis_W_per_m_K": {"a": 0.77, "b": 0.77, "c": 0.79}, "isotopically_pure_conductivity_W_per_m_K": 0.78, "conductivity_in_100_nm_grains_W_per_m_K": 0.76, "frequency_below_which_heat_is_carried_in_100_nm_grains_cm-1": {"50%": 36, "90%": 130}, "percent_of_heat_by_the_lowest_three_branches_in_100_nm_grains": 53, "lattice_thermal_diffusivity_mm2_per_s": 0.29, "isochoric_heat_capacity_MJ_per_m3_K": 2.67, "heat_carriers": {"median_free_path_nm": 3.6, "median_speed_km_per_s": 1.4, "median_lifetime_ps": 2.3, "percent_of_heat_capacity_that_carries_half_the_heat": 0.69}, "frequency_below_which_heat_is_carried_cm-1": {"50%": 34, "90%": 127}, "percent_of_heat_by_frequency_cm-1": {"0 to 20": 14, "20 to 40": 44, "40 to 60": 13, "60 to 80": 8, "80 to 100": 6, "100 to 120": 4, "120 to 140": 4, "140 to 160": 3, "over 160": 4}, "percent_of_heat_by_branch": {"1": 15, "2": 26, "3": 15, "4": 2, "5": 2, "6": 6, "7 to 102": 33}, "modes_that_carry_the_most_heat": [{"branch": 3, "at": "q = (0, 0, 1/5)", "equivalent_wavevectors": 2, "frequency_cm-1": 28, "speed_km_per_s": 4.2, "lifetime_ps": 9.6, "percent_of_heat": 9.0}, {"branch": 2, "at": "q = (1/5, 0, 0)", "equivalent_wavevectors": 6, "frequency_cm-1": 21, "speed_km_per_s": 1.9, "lifetime_ps": 7.7, "percent_of_heat": 8.2}, {"branch": 1, "at": "q = (1/5, 0, 0)", "equivalent_wavevectors": 6, "frequency_cm-1": 18, "speed_km_per_s": 1.7, "lifetime_ps": 7.6, "percent_of_heat": 6.4}, {"branch": 2, "at": "q = (0, 1/5, 1/5)", "equivalent_wavevectors": 6, "frequency_cm-1": 23, "speed_km_per_s": 1.8, "lifetime_ps": 6.5, "percent_of_heat": 5.0}, {"branch": 2, "at": "q = (1/5, 0, 1/5)", "equivalent_wavevectors": 6, "frequency_cm-1": 21, "speed_km_per_s": 1.6, "lifetime_ps": 6.1, "percent_of_heat": 3.6}, {"branch": 6, "at": "q = (1/5, 0, 0)", "equivalent_wavevectors": 6, "frequency_cm-1": 44, "speed_km_per_s": 2.4, "lifetime_ps": 1.7, "percent_of_heat": 2.7}, {"branch": 2, "at": "q = (0, 0, 1/5)", "equivalent_wavevectors": 2, "frequency_cm-1": 11, "speed_km_per_s": 1.8, "lifetime_ps": 15, "percent_of_heat": 2.5}, {"branch": 1, "at": "q = (0, 0, 1/5)", "equivalent_wavevectors": 2, "frequency_cm-1": 11, "speed_km_per_s": 1.8, "lifetime_ps": 15, "percent_of_heat": 2.5}], "heat_capacity_weighted_anharmonic_linewidth_percent_of_frequency": 7.0, "cubic_forces_at_classical_thermal_displacements_percent_of_harmonic": 22, "four_phonon_percent_of_heat_carrying_phonons_scattering": 10, "tunnelling_percent_of_conductivity": 63}, "structure": {"cell": {"a": 7.418, "c": 10.612}, "sites": [["Pd", "1a", 0, 0, 0], ["Pd", "2c", 0, 0, 0.2511], ["Pd", "2d", "1/3", "2/3", 0.1061], ["Pd", "2d", "1/3", "2/3", 0.7445], ["Pd", "6g", 0.072, 0.3434, 0.5812], ["Pd", "6g", 0.0704, 0.6924, 0.9307], ["Pd", "6g", 0.0932, 0.4195, 0.3147], ["Ge", "1b", 0, 0, 0.5], ["Ge", "2d", "1/3", "2/3", 0.4812], ["Ge", "6g", 0.0081, 0.665, 0.1777]], "relaxed_in": "r²SCAN", "starting_structure": "a calculated one from the Materials Project"}, "ground_state": {"method": "r²SCAN", "program": "dft", "energy_above_hull_meV_per_atom": 15, "magnetic_order": "none"}, "notes_on_the_results": {"notes": ["The conductivity would be 5% higher without four-phonon scattering, and unchanged in the relaxation-time approximation.", "Our own correction for the longest sound waves, which phono3py's mesh samples poorly, gives 6% of the conductivity.", "The grains' walls are taken to scatter every phonon. The conductivity in grains includes 0.50 W/(m K) of tunnelling, which was calculated again with the walls' scattering added to the modes' widths.", "Tunnelling isn't calculated again for the mean values without four-phonon scattering and with one isotope of each element, but is held at 0.50 W/(m K).", "By the fitted force constants, the lowest optical mode at Γ is 39 cm⁻¹, with 92% of its kinetic energy on Pd (31% on Pd6 and 25% on Pd1); and the lowest mode of the waves that double the cell, at L, is 17 cm⁻¹, with 97% of its kinetic energy on Pd (43% on Pd6 and 14% on Pd1). Under 40 cm⁻¹ the fit can be off by tens of cm⁻¹, and can hide a weak instability. A mode can be low because its atoms are heavy, so these shares needn't show which atom is held most loosely.", "At 300 K its phonons are strongly damped. Heat then also shifts their frequencies, which is left out, and can change the value by a third or more.", "A separate calculation of its harmonic spectrum, by frozen waves, found no imaginary mode at its own wavevectors."]}, "run_times": {"this_property": ["Drawing of randomly displaced supercells: 3 s on 4 vCPUs (AMD EPYC).", "r²SCAN single point, 52 runs: from 48 s (102 atoms, 2×2×2 k-mesh) to 5.0 min (170 atoms, 18 k-points) on 16 vCPUs, summing to 2.2 h.", "phono3py and FourPhonon, phonon Boltzmann transport with three-phonon scattering and randomly sampled four-phonon processes, after a fit of force constants to given forces (34 atoms, 125 three-phonon q-points): 7.0 min on 16 vCPUs (AMD EPYC).", "Together these used 36 vCPU-hours."]}}